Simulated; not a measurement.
{"formula": "NaFeO2", "space_group": "Pna2_1", "property": "relaxed structure and ground state", "method": {"name": "PBEsol", "program": "dft", "in_general": "The crystal is relaxed with density functional theory in a plane-wave PAW code, using PBEsol, a GGA functional, with spin. DFT starts from a learned potential's guess (PET-MAD or PET-OMat) where that lies near the starting structure, and from the starting structure too where the guess goes far. A few collinear magnetic orders are tried wherever a moment survives, and the relaxation keeps the starting symmetry unless such an order lowers it. All this is at 0 K, for perfectly ordered crystals, without zero-point energy, spin–orbit coupling, a Hubbard U or long-range dispersion forces."}, "values": {"volume_Å3_per_atom": 13.27, "density_g_per_cm3": 3.47, "formation_energy_eV_per_atom": -1.51, "band_gap_eV": 1.48, "least_direct_gap_eV": 1.51, "magnetic_order": "antiferromagnetic", "net_spin_moment_μB_per_formula_unit": 0.0, "largest_atomic_spin_moment_μB": 3.14}, "structure": {"cell": {"a": 5.643, "b": 6.991, "c": 5.384}, "sites": [["Na", "4a", 0.0805, 0.1226, 0], ["Fe", "4a", 0.0682, 0.6276, 0.0118], ["O", "4a", 0.042, 0.5854, 0.3477], ["O", "4a", 0.1168, 0.1631, 0.4312]], "relaxed_in": "PBEsol", "starting_structure": "a measured one from the Crystallography Open Database", "before_relaxation": {"space_group": "Pna2_1", "cell": {"a": 5.672, "b": 7.136, "c": 5.377}, "sites": [["Na", "4a", 0.084, 0.151, 0], ["Fe", "4a", 0.062, 0.63, 0.011], ["O", "4a", 0.043, 0.584, 0.35], ["O", "4a", 0.12, 0.153, 0.438]]}}, "measured": ["Measured at an unlisted temperature: a = 5.672 Å, b = 7.136 Å and c = 5.377 Å (Bertaut et al., Journal de physique, 1964; COD 1008191). The relaxed volume is 2.4% smaller. In the measured cell, the relaxed fractional coordinates put every atom within 0.21 Å of its measured place."], "notes_on_the_results": {"notes": ["Relaxed NaFeO₂: space group Pna2_1, 16 atoms in the primitive cell, 13.27 Å³ per atom, 3.47 g/cm³", "Neighbours: Na has 5 O (4 at 2.30 to 2.35 and 1 at 3.08 Å) [2 more O at 3.52 to 3.62 Å]. Fe has 4 O (2 at 1.84 and 2 at 1.85 Å) [FeO₄ tetrahedron]. O1 has 2 Fe at 1.84 Å (129° apart) and 2 Na at 2.30 and 2.31 Å. O2 has 2 Fe at 1.85 Å (127° apart) and 3 Na (1 at 2.32, 1 at 2.35 and 1 at 3.08 Å). The shortest Na–Fe distance is 3.26 Å, Fe–Fe 3.30 Å and Na–Na 3.32 Å.", "DFT ends in this structure both from the starting structure and from a learned potential's guess.", "Formation energy: −1.510 eV per atom, from bcc Na (space group Im-3m), hcp Fe (space group P6_3/mmc, antiferromagnetic in PBEsol, unlike the real metal; PBEsol puts this form 37 meV per atom lower than bcc Fe) and O₂ molecules.", "Magnetism: antiferromagnetic, with no net moment. Spins are opposed in all of the Fe–Fe pairs at 3.30 Å and in all at 3.32 Å. The spins form alternating (010) layers, 1.8 Å apart. The moments within atomic spheres, whose radii are about 0.4 of each atom's shortest bond and so grow with it, are Fe ±3.14 μB.", "This is the lowest state found from 14 collinear starts. On the structure relaxed from parallel spins, rougher runs with fewer k-points give the states these energies in meV per Fe, by the share of Fe–Fe pairs that are opposed: this order (all at 3.32 Å, all at 3.36 Å and all at 6.10 Å), −608; all at 3.32 Å, half at 3.36 Å and half at 6.10 Å, −479; half at 3.32 Å, all at 3.36 Å and none at 6.10 Å, −476; half at 3.32 Å, all at 3.36 Å and all at 6.10 Å, −476; parallel, 0. With each relaxed and with the full k-points, this state lies 680 meV per Fe below parallel spins. The list leaves out further states, from −338 up.", "Band gap (PBEsol): 1.48 eV, indirect, from the zone-boundary point k = (0, 0.5, 0.5) to the zone-boundary point k = (0.5, 0.5, 0.5). The least direct gap is 1.51 eV, at the zone-boundary point k = (0.5, 0.5, 0.5). Here k is in the reciprocal axes of the conventional cell."]}, "run_times": {"this_calculation": ["PBEsol single point, 12 runs (16 atoms): from 6 s (72 k-points, light settings) to 30 s (192 k-points, spin-polarised) on 4 vCPUs (AMD EPYC), summing to 3.0 min.", "PBEsol single point, 9 runs (spin-polarised): from 7 s to 44 s (both of those: 32 atoms, 32 k-points, light settings) on 16 vCPUs, summing to 2.4 min.", "PBEsol relaxation, 3 runs (16 atoms, spin-polarised): from 9 s (72 k-points, 5 steps) to 19 s (48 k-points, 6 steps) on 16 vCPUs, summing to 44 s.", "PBEsol single point with band energies, 2 runs (16 atoms, 200 k-points, spin-polarised): 16 s (bands at 100 k-points) and 19 s (bands at 65 k-points) on 16 vCPUs (AMD EPYC).", "Together these used 71 vCPU-minutes."]}}